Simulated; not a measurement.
{"formula": "Ga2SbAs", "space_group": "P-4m2", "property": "electronic permittivity and Born charges", "method": {"name": "HSE06 perturbation theory, with the ions held, on the structure from r²SCAN+rVV10", "program": "dft", "known_error": "In our tests of HSE06 on 19 crystals without moments, the electronic permittivity was typically 2% from the measured one, and at worst 35% too low."}, "notes": ["The indices and the reflectance, at normal incidence, hold well below the gap and above the vibrations, and the polarisability is by Clausius and Mossotti's relation. A single permittivity is a mean over directions, and the single index and the reflectance follow from the mean electronic permittivity. The principal indices are listed lowest first, and the birefringence is their spread.", "Tensors have x along a and y in the plane of a and b, and a Born tensor is that of the atom at its site's listed position, with a row for each direction of the field.", "The structure's stability wasn't tested in HSE06.", "The remaining notes are on the crystal's structure and ground state.", "The ground state's two gaps alone don't show whether spin–orbit coupling has inverted the bands.", "With spin–orbit coupling a gap in r²SCAN+rVV10 is usually too narrow, unless the bands are inverted, so it needn't be nearer the real one than the gap without."], "caution": "Some of these results are doubtful; see the notes after them.", "values": {"electronic_permittivity": 12.7, "refractive_index": 3.56, "principal_refractive_indices": [3.548, 3.548, 3.579], "birefringence": 0.031, "reflectance_below_the_gap": 0.315, "electronic_polarisability_Å3_per_formula_unit": 19.3, "electronic_permittivity_tensor": [[12.6, 0, 0], [0, 12.6, 0], [0, 0, 12.8]], "born_charges_e": [{"site": "Ga", "mean": 1.99, "tensor": [[2.12, 0, 0], [0, 1.87, 0], [0, 0, 1.98]]}, {"site": "Sb", "mean": -1.74, "tensor": [[-1.55, 0, 0], [0, -1.55, 0], [0, 0, -2.13]]}, {"site": "As", "mean": -2.24, "tensor": [[-2.45, 0, 0], [0, -2.45, 0], [0, 0, -1.84]]}]}, "structure": {"cell": {"a": 4.157, "c": 5.88}, "sites": [["Ga", "2g", 0, 0.5, 0.2672], ["Sb", "1a", 0, 0, 0], ["As", "1c", 0.5, 0.5, 0.5]], "relaxed_in": "r²SCAN+rVV10", "starting_structure": "an ordered model of a disordered alloy, made by putting other elements into a structure from the Materials Project or the Crystallography Open Database and relaxing it with the learned potential PET-OMat"}, "ground_state": {"method": "r²SCAN+rVV10", "program": "dft", "energy_above_hull_meV_per_atom": 35, "magnetic_order": "none"}, "notes_on_the_results": {"notes": ["Where the gap without exact exchange is narrow or closed, as it is here, HSE06's electronic permittivity can be far off.", "Spin–orbit coupling more than halves the gap in r²SCAN+rVV10, so these values, which leave it out, may be far off.", "The remaining notes are on the crystal's structure and ground state.", "In r²SCAN+rVV10, a gap as narrow as this crystal's is often half the real one, or less."]}, "run_times": {"this_property": ["HSE06 single point (4 atoms, 72 k-points): 9 s on 16 vCPUs (AMD EPYC).", "HSE06 DFPT permittivity and Born charges with their ground state (4 atoms, 72 k-points): 2.6 min on 16 vCPUs (AMD EPYC).", "HSE06 DFPT permittivity and Born charges with their ground state (4 atoms, 432 k-points, 3,960-point non-uniform k-mesh for the field's response in a reduced basis, 3×3×3 k-mesh for the exact exchange in that response): 11 min on 32 vCPUs (AMD EPYC).", "Together these used 6.7 vCPU-hours."]}}